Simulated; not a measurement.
{"formula": "ScF3", "space_group": "Pm-3m", "property": "relaxed structure and ground state", "method": {"name": "optB88-vdW", "program": "VASP 6.6.1", "in_general": "The crystal is relaxed with density functional theory in VASP, a plane-wave PAW code, using optB88-vdW, a nonlocal van der Waals functional, with spin. DFT starts from a learned potential's guess (PET-MAD or PET-OMat) where that lies near the starting structure, and from the starting structure too where the guess goes far. A few collinear magnetic orders are tried wherever a moment survives, and the relaxation keeps the starting symmetry unless such an order lowers it. All this is at 0 K, for perfectly ordered crystals, without zero-point energy, spin–orbit coupling or a Hubbard U. VASP gives the energies, forces and stresses, and our own optimiser moves the atoms and the cell, with the stress corrected for the finite cutoff."}, "structure": {"cell": {"a": 4.042}, "sites": [["Sc", "1a", 0, 0, 0], ["F", "3d", 0.5, 0, 0]], "relaxed_in": "optB88-vdW", "starting_structure": "a measured one from the Crystallography Open Database", "before_relaxation": {"space_group": "Pm-3m", "cell": {"a": 4.012}, "sites": [["Sc", "1a", 0, 0, 0], ["F", "3d", 0.5, 0, 0]]}}, "values": {"volume_Å3_per_atom": 16.51, "density_g_per_cm3": 2.56, "formation_energy_eV_per_atom": -4.153, "band_gap_eV": 6.23, "least_direct_gap_eV": 6.75, "magnetic_order": "none"}, "measured": ["Measured at 300 K: a = 4.012 Å (Hu et al., Journal of the American Chemical Society, 2014; COD 4127282). The relaxed volume is 2.3% larger."], "notes_on_the_results": {"notes": ["Relaxed ScF₃: space group Pm-3m, 4 atoms in the primitive cell, 16.51 Å³ per atom, 2.56 g/cm³", "Neighbours: Sc has 6 F at 2.02 Å [ScF₆ octahedron]. F has 2 Sc at 2.02 Å (180° apart).", "Formation energy: −4.153 eV per atom, from hcp Sc (space group P6_3/mmc) and F₂ molecules.", "Magnetism: no moments survive from a start with parallel spins.", "Band gap (optB88-vdW): 6.23 eV, indirect, from R to Γ. The least direct gap is 6.75 eV, at Γ."]}, "run_times": {"this_calculation": ["VASP, optB88-vdW single point, 2 runs (4 atoms): 21 s (500 k-points) and 32 s (5×5×5 k-mesh, spin-polarised, light settings) on 16 vCPUs (AMD EPYC).", "The learned potential PET-OMat, finite-difference Hessian to precondition DFT's relaxation (4 atoms): 12 s on 4 vCPUs (Intel Xeon).", "VASP, optB88-vdW relaxation (4 atoms, 5×5×5 k-mesh, 2 steps): 20 s on 16 vCPUs (AMD EPYC).", "VASP, optB88-vdW single point with band energies (4 atoms, 128 k-points, bands at 53 k-points): 25 s on 16 vCPUs (AMD EPYC).", "Together these used 27 vCPU-minutes."]}}